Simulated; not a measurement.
{"formula": "Mn2SiO3(OH)2·H2O", "space_group": "Pca2_1", "property": "infrared spectrum", "method": {"name": "r²SCAN+U+rVV10 (U = 1.7 eV on Mn), from the harmonic vibrations at Γ and the Born charges, with those charges from Berry phases, and with the electronic permittivity in HSE06", "program": "dft", "known_error": "In our tests of r²SCAN on 200 measured infrared and Raman lines of 41 crystals, half of the frequencies were within 1.6% and nine in ten within 7%, soft ones worst, but no intensity was compared with a measurement; none of those tests was on a magnet."}, "notes": ["In our tests HSE06's electronic permittivity was 5% below the measured one in MnO, and 7 to 25% below PBEsol+U's in four oxides.", "By symmetry, the optical modes are 39A2, seen in Raman spectra alone; and 38A1 + 38B1 + 38B2, seen in both Raman and infrared spectra.", "Only a few kinds of bond are examined in naming a mode's motion, so it may also stretch others.", "The lines are at their harmonic, transverse frequencies. Stability away from Γ wasn't calculated. Intensities are areas, averaged over directions and for a mole of the formula as it's written. A relative one has the largest as 100, and is null where symmetry forbids the line. Brackets give the direction of the field that is absorbed. Only the main shares of the kinetic energy are given.", "The remaining notes are on the crystal's structure and ground state.", "In our tests on oxides of divalent Mn or Ni, the gap in r²SCAN with a U was mostly too narrow, by up to 1.8 eV.", "r²SCAN+U+rVV10 can choose the wrong magnetic order, or give one to a crystal that really has none."], "caution": "Some of these results are doubtful; see the notes after them.", "structure": {"cell": {"a": 12.672, "b": 7.178, "c": 5.322}, "sites": [["Mn", "4a", 0.0409, 0.1696, 0], ["Mn", "4a", 0.1891, 0.183, 0.4797], ["H", "4a", -0.0006, 0.334, 0.5038], ["H", "4a", 0.0636, 0.4804, 0.6795], ["H", "4a", 0.1187, 0.889, 0.2335], ["H", "4a", 0.1818, 0.4601, 0.1288], ["Si", "4a", 0.1855, 0.7879, 0.7949], ["O", "4a", 0.0518, 0.3432, 0.6446], ["O", "4a", 0.0727, 0.6913, 0.7492], ["O", "4a", 0.0754, 0.9851, 0.3078], ["O", "4a", 0.1762, 0.3256, 0.1316], ["O", "4a", 0.1818, 0.0124, 0.8076], ["O", "4a", 0.2307, 0.7172, 0.0738]], "relaxed_in": "r²SCAN+U+rVV10 (U = 1.7 eV on Mn)", "starting_structure": "a measured one from the Crystallography Open Database"}, "values": {"infrared_active_lines": 114, "strongest_line_cm-1": 2826, "its_intensity_km_per_mol": 3146, "total_intensity_km_per_mol": 12810, "highest_polar_longitudinal_frequency_cm-1": 3720, "lines": [{"frequency_cm-1": 69, "symmetry": "B1 (∥ a)", "relative_intensity": 0, "raman_active": true, "kinetic_energy": "Mn 66%, O 30%"}, {"frequency_cm-1": 78, "symmetry": "A1 (∥ c)", "relative_intensity": 0, "raman_active": true, "kinetic_energy": "Mn 44%, O 39%, Si 16%"}, {"frequency_cm-1": 85, "symmetry": "B2 (∥ b)", "relative_intensity": 0, "raman_active": true, "kinetic_energy": "Mn 54%, O 35%"}, {"frequency_cm-1": 96, "symmetry": "A2", "relative_intensity": null, "raman_active": true, "kinetic_energy": "Mn 66%, O 27%"}, {"frequency_cm-1": 107, "symmetry": "A2", "relative_intensity": null, "raman_active": true, "kinetic_energy": "Mn 72%, O 24%"}, {"frequency_cm-1": 120, "symmetry": "B2 (∥ b)", "relative_intensity": 0, "raman_active": true, "kinetic_energy": "Mn 61%, O 27%"}, {"frequency_cm-1": 122, "symmetry": "A2", "relative_intensity": null, "raman_active": true, "kinetic_energy": "Mn 84%"}, {"frequency_cm-1": 125, "symmetry": "B2 (∥ b)", "relative_intensity": 0, "raman_active": true, "kinetic_energy": "Mn 47%, O 33%, Si 19%"}, {"frequency_cm-1": 125, "symmetry": "A1 (∥ c)", "relative_intensity": 0, "raman_active": true, "kinetic_energy": "Mn 63%, O 29%"}, {"frequency_cm-1": 130, "symmetry": "B1 (∥ a)", "relative_intensity": 0, "raman_active": true, "kinetic_energy": "Mn 90%"}, {"frequency_cm-1": 138, "symmetry": "A1 (∥ c)", "relative_intensity": 0, "raman_active": true, "kinetic_energy": "Mn 67%, O 27%"}, {"frequency_cm-1": 141, "symmetry": "B1 (∥ a)", "relative_intensity": 0, "raman_active": true, "kinetic_energy": "Mn 75%, O 24%"}, {"frequency_cm-1": 144, "symmetry": "A1 (∥ c)", "relative_intensity": 0, "raman_active": true, "kinetic_energy": "Mn 52%, O 39%"}, {"frequency_cm-1": 144, "symmetry": "A2", "relative_intensity": null, "raman_active": true, "kinetic_energy": "Mn 42%, O 41%, Si 16%"}, {"frequency_cm-1": 150, "symmetry": "B2 (∥ b)", "relative_intensity": 0, "raman_active": true, "kinetic_energy": "Mn 65%, O 33%"}, {"frequency_cm-1": 152, "symmetry": "A2", "relative_intensity": null, "raman_active": true, "kinetic_energy": "Mn 71%, O 24%"}, {"frequency_cm-1": 154, "symmetry": "A1 (∥ c)", "relative_intensity": 0, "raman_active": true, "kinetic_energy": "Mn 48%, O 42%"}, {"frequency_cm-1": 155, "symmetry": "B1 (∥ a)", "relative_intensity": 2, "raman_active": true, "kinetic_energy": "Mn 45%, O 37%, Si 18%"}, {"frequency_cm-1": 158, "symmetry": "B2 (∥ b)", "relative_intensity": 0, "raman_active": true, "kinetic_energy": "Mn 71%, O 24%"}, {"frequency_cm-1": 168, "symmetry": "B2 (∥ b)", "relative_intensity": 0, "raman_active": true, "kinetic_energy": "O 72%, Mn 25%"}, {"frequency_cm-1": 176, "symmetry": "A1 (∥ c)", "relative_intensity": 0, "raman_active": true, "kinetic_energy": "Mn 74%, O 24%"}, {"frequency_cm-1": 180, "symmetry": "A1 (∥ c)", "relative_intensity": 0, "raman_active": true, "kinetic_energy": "O 47%, Mn 45%"}, {"frequency_cm-1": 183, "symmetry": "A2", "relative_intensity": null, "raman_active": true, "kinetic_energy": "O 51%, Mn 42%"}, {"frequency_cm-1": 184, "symmetry": "B1 (∥ a)", "relative_intensity": 0, "raman_active": true, "kinetic_energy": "Mn 51%, O 39%"}, {"frequency_cm-1": 188, "symmetry": "B2 (∥ b)", "relative_intensity": 0, "raman_active": true, "kinetic_energy": "O 60%, Mn 29%"}, {"frequency_cm-1": 199, "symmetry": "A1 (∥ c)", "relative_intensity": 0, "raman_active": true, "kinetic_energy": "O 55%, Mn 33%"}, {"frequency_cm-1": 201, "symmetry": "A2", "relative_intensity": null, "raman_active": true, "kinetic_energy": "O 54%, Mn 31%"}, {"frequency_cm-1": 206, "symmetry": "B1 (∥ a)", "relative_intensity": 0, "raman_active": true, "kinetic_energy": "O 49%, Mn 45%"}, {"frequency_cm-1": 214, "symmetry": "B2 (∥ b)", "relative_intensity": 0, "raman_active": true, "kinetic_energy": "Mn 47%, O 45%"}, {"frequency_cm-1": 217, "symmetry": "A2", "relative_intensity": null, "raman_active": true, "kinetic_energy": "Mn 59%, O 36%"}, {"frequency_cm-1": 217, "symmetry": "B1 (∥ a)", "relative_intensity": 0, "raman_active": true, "kinetic_energy": "O 59%, Mn 34%"}, {"frequency_cm-1": 221, "symmetry": "A1 (∥ c)", "relative_intensity": 4, "raman_active": true, "kinetic_energy": "O 83%"}, {"frequency_cm-1": 225, "symmetry": "A2", "relative_intensity": null, "raman_active": true, "kinetic_energy": "O 83%", "motion": "shifts H₂O groups"}, {"frequency_cm-1": 228, "symmetry": "B2 (∥ b)", "relative_intensity": 0, "raman_active": true, "kinetic_energy": "O 71%, Mn 16%", "motion": "shifts H₂O groups"}, {"frequency_cm-1": 235, "symmetry": "A1 (∥ c)", "relative_intensity": 0, "raman_active": true, "kinetic_energy": "O 85%"}, {"frequency_cm-1": 237, "symmetry": "B1 (∥ a)", "relative_intensity": 0, "raman_active": true, "kinetic_energy": "O 79%, Mn 16%", "motion": "shifts H₂O groups"}, {"frequency_cm-1": 245, "symmetry": "A2", "relative_intensity": null, "raman_active": true, "kinetic_energy": "O 82%"}, {"frequency_cm-1": 247, "symmetry": "B2 (∥ b)", "relative_intensity": 1, "raman_active": true, "kinetic_energy": "O 74%, Mn 22%"}, {"frequency_cm-1": 248, "symmetry": "B1 (∥ a)", "relative_intensity": 2, "raman_active": true, "kinetic_energy": "O 82%"}, {"frequency_cm-1": 253, "symmetry": "A1 (∥ c)", "relative_intensity": 0, "raman_active": true, "kinetic_energy": "O 82%"}, {"frequency_cm-1": 257, "symmetry": "A2", "relative_intensity": null, "raman_active": true, "kinetic_energy": "O 76%, Mn 17%"}, {"frequency_cm-1": 270, "symmetry": "B1 (∥ a)", "relative_intensity": 0, "raman_active": true, "kinetic_energy": "O 84%"}, {"frequency_cm-1": 276, "symmetry": "B2 (∥ b)", "relative_intensity": 2, "raman_active": true, "kinetic_energy": "O 85%"}, {"frequency_cm-1": 283, "symmetry": "A1 (∥ c)", "relative_intensity": 0, "raman_active": true, "kinetic_energy": "O 86%", "motion": "shifts OH groups"}, {"frequency_cm-1": 290, "symmetry": "A2", "relative_intensity": null, "raman_active": true, "kinetic_energy": "O 88%"}, {"frequency_cm-1": 292, "symmetry": "B2 (∥ b)", "relative_intensity": 4, "raman_active": true, "kinetic_energy": "O 83%", "motion": "shifts OH groups"}, {"frequency_cm-1": 304, "symmetry": "B1 (∥ a)", "relative_intensity": 1, "raman_active": true, "kinetic_energy": "O 90%"}, {"frequency_cm-1": 305, "symmetry": "A2", "relative_intensity": null, "raman_active": true, "kinetic_energy": "O 82%"}, {"frequency_cm-1": 308, "symmetry": "B1 (∥ a)", "relative_intensity": 0, "raman_active": true, "kinetic_energy": "O 85%"}, {"frequency_cm-1": 314, "symmetry": "B2 (∥ b)", "relative_intensity": 2, "raman_active": true, "kinetic_energy": "O 84%", "motion": "shifts OH groups"}, {"frequency_cm-1": 317, "symmetry": "A1 (∥ c)", "relative_intensity": 0, "raman_active": true, "kinetic_energy": "O 85%", "motion": "shifts OH groups"}, {"frequency_cm-1": 321, "symmetry": "B1 (∥ a)", "relative_intensity": 0, "raman_active": true, "kinetic_energy": "O 76%, Mn 16%"}, {"frequency_cm-1": 327, "symmetry": "A1 (∥ c)", "relative_intensity": 6, "raman_active": true, "kinetic_energy": "O 76%, Mn 21%", "motion": "shifts OH groups"}, {"frequency_cm-1": 328, "symmetry": "B2 (∥ b)", "relative_intensity": 0, "raman_active": true, "kinetic_energy": "O 80%, Mn 17%"}, {"frequency_cm-1": 331, "symmetry": "A2", "relative_intensity": null, "raman_active": true, "kinetic_energy": "O 83%"}, {"frequency_cm-1": 334, "symmetry": "A1 (∥ c)", "relative_intensity": 0, "raman_active": true, "kinetic_energy": "O 78%, Mn 17%"}, {"frequency_cm-1": 334, "symmetry": "A2", "relative_intensity": null, "raman_active": true, "kinetic_energy": "O 88%", "motion": "shifts OH groups"}, {"frequency_cm-1": 339, "symmetry": "B2 (∥ b)", "relative_intensity": 0, "raman_active": true, "kinetic_energy": "O 78%"}, {"frequency_cm-1": 340, "symmetry": "B1 (∥ a)", "relative_intensity": 4, "raman_active": true, "kinetic_energy": "O 79%, Mn 16%"}, {"frequency_cm-1": 343, "symmetry": "B1 (∥ a)", "relative_intensity": 7, "raman_active": true, "kinetic_energy": "O 78%", "motion": "shifts OH groups"}, {"frequency_cm-1": 344, "symmetry": "A2", "relative_intensity": null, "raman_active": true, "kinetic_energy": "O 86%"}, {"frequency_cm-1": 350, "symmetry": "A1 (∥ c)", "relative_intensity": 0, "raman_active": true, "kinetic_energy": "O 85%"}, {"frequency_cm-1": 364, "symmetry": "B2 (∥ b)", "relative_intensity": 0, "raman_active": true, "kinetic_energy": "O 89%"}, {"frequency_cm-1": 365, "symmetry": "B1 (∥ a)", "relative_intensity": 0, "raman_active": true, "kinetic_energy": "O 77%"}, {"frequency_cm-1": 372, "symmetry": "A2", "relative_intensity": null, "raman_active": true, "kinetic_energy": "O 77%"}, {"frequency_cm-1": 381, "symmetry": "A1 (∥ c)", "relative_intensity": 0, "raman_active": true, "kinetic_energy": "O 90%"}, {"frequency_cm-1": 381, "symmetry": "A2", "relative_intensity": null, "raman_active": true, "kinetic_energy": "O 82%", "motion": "shifts OH groups"}, {"frequency_cm-1": 390, "symmetry": "B2 (∥ b)", "relative_intensity": 0, "raman_active": true, "kinetic_energy": "O 74%, Si 16%"}, {"frequency_cm-1": 390, "symmetry": "A1 (∥ c)", "relative_intensity": 5, "raman_active": true, "kinetic_energy": "O 80%", "motion": "shifts OH groups"}, {"frequency_cm-1": 391, "symmetry": "A2", "relative_intensity": null, "raman_active": true, "kinetic_energy": "O 73%"}, {"frequency_cm-1": 396, "symmetry": "B1 (∥ a)", "relative_intensity": 0, "raman_active": true, "kinetic_energy": "O 67%, Si 18%"}, {"frequency_cm-1": 402, "symmetry": "B1 (∥ a)", "relative_intensity": 0, "raman_active": true, "kinetic_energy": "O 78%", "motion": "shifts OH groups"}, {"frequency_cm-1": 407, "symmetry": "B2 (∥ b)", "relative_intensity": 3, "raman_active": true, "kinetic_energy": "O 74%, Mn 18%", "motion": "shifts OH groups"}, {"frequency_cm-1": 419, "symmetry": "A1 (∥ c)", "relative_intensity": 0, "raman_active": true, "kinetic_energy": "O 79%"}, {"frequency_cm-1": 428, "symmetry": "B2 (∥ b)", "relative_intensity": 0, "raman_active": true, "kinetic_energy": "O 81%"}, {"frequency_cm-1": 431, "symmetry": "B1 (∥ a)", "relative_intensity": 0, "raman_active": true, "kinetic_energy": "O 90%"}, {"frequency_cm-1": 431, "symmetry": "A2", "relative_intensity": null, "raman_active": true, "kinetic_energy": "O 80%"}, {"frequency_cm-1": 435, "symmetry": "A1 (∥ c)", "relative_intensity": 5, "raman_active": true, "kinetic_energy": "O 77%", "motion": "shifts OH groups"}, {"frequency_cm-1": 442, "symmetry": "A2", "relative_intensity": null, "raman_active": true, "kinetic_energy": "O 84%", "motion": "shifts OH groups"}, {"frequency_cm-1": 445, "symmetry": "A1 (∥ c)", "relative_intensity": 9, "raman_active": true, "kinetic_energy": "O 70%, Si 22%"}, {"frequency_cm-1": 455, "symmetry": "B2 (∥ b)", "relative_intensity": 0, "raman_active": true, "kinetic_energy": "O 76%, Si 15%"}, {"frequency_cm-1": 464, "symmetry": "B2 (∥ b)", "relative_intensity": 0, "raman_active": true, "kinetic_energy": "O 80%", "motion": "shifts OH groups"}, {"frequency_cm-1": 465, "symmetry": "B1 (∥ a)", "relative_intensity": 0, "raman_active": true, "kinetic_energy": "O 87%", "motion": "shifts OH groups"}, {"frequency_cm-1": 482, "symmetry": "B2 (∥ b)", "relative_intensity": 0, "raman_active": true, "kinetic_energy": "O 73%, Si 21%"}, {"frequency_cm-1": 484, "symmetry": "A1 (∥ c)", "relative_intensity": 0, "raman_active": true, "kinetic_energy": "O 73%, Si 21%"}, {"frequency_cm-1": 488, "symmetry": "B1 (∥ a)", "relative_intensity": 0, "raman_active": true, "kinetic_energy": "O 85%"}, {"frequency_cm-1": 493, "symmetry": "A2", "relative_intensity": null, "raman_active": true, "kinetic_energy": "O 88%"}, {"frequency_cm-1": 515, "symmetry": "B1 (∥ a)", "relative_intensity": 2, "raman_active": true, "kinetic_energy": "O 80%, Si 16%"}, {"frequency_cm-1": 525, "symmetry": "A2", "relative_intensity": null, "raman_active": true, "kinetic_energy": "O 76%, Si 18%"}, {"frequency_cm-1": 617, "symmetry": "B2 (∥ b)", "relative_intensity": 4, "raman_active": true, "kinetic_energy": "O 61%, Si 31%"}, {"frequency_cm-1": 618, "symmetry": "A1 (∥ c)", "relative_intensity": 0, "raman_active": true, "kinetic_energy": "O 61%, Si 31%"}, {"frequency_cm-1": 675, "symmetry": "B1 (∥ a)", "relative_intensity": 2, "raman_active": true, "kinetic_energy": "Si 58%, H 26%, O 15%"}, {"frequency_cm-1": 682, "symmetry": "A2", "relative_intensity": null, "raman_active": true, "kinetic_energy": "Si 59%, H 23%, O 18%"}, {"frequency_cm-1": 699, "symmetry": "B2 (∥ b)", "relative_intensity": 0, "raman_active": true, "kinetic_energy": "H 93%", "motion": "turns OH groups"}, {"frequency_cm-1": 699, "symmetry": "A1 (∥ c)", "relative_intensity": 3, "raman_active": true, "kinetic_energy": "H 94%", "motion": "turns OH groups"}, {"frequency_cm-1": 738, "symmetry": "B1 (∥ a)", "relative_intensity": 4, "raman_active": true, "kinetic_energy": "H 91%", "motion": "turns OH groups"}, {"frequency_cm-1": 747, "symmetry": "A2", "relative_intensity": null, "raman_active": true, "kinetic_energy": "H 87%", "motion": "turns OH groups"}, {"frequency_cm-1": 752, "symmetry": "A1 (∥ c)", "relative_intensity": 1, "raman_active": true, "kinetic_energy": "H 90%", "motion": "turns OH groups"}, {"frequency_cm-1": 753, "symmetry": "B2 (∥ b)", "relative_intensity": 0, "raman_active": true, "kinetic_energy": "H 88%", "motion": "turns OH groups"}, {"frequency_cm-1": 756, "symmetry": "B1 (∥ a)", "relative_intensity": 3, "raman_active": true, "kinetic_energy": "H 86%", "motion": "turns OH groups"}, {"frequency_cm-1": 758, "symmetry": "A2", "relative_intensity": null, "raman_active": true, "kinetic_energy": "H 90%", "motion": "turns OH groups"}, {"frequency_cm-1": 779, "symmetry": "A1 (∥ c)", "relative_intensity": 0, "raman_active": true, "kinetic_energy": "H 89%", "motion": "turns OH groups"}, {"frequency_cm-1": 780, "symmetry": "B2 (∥ b)", "relative_intensity": 0, "raman_active": true, "kinetic_energy": "H 90%", "motion": "turns OH groups"}, {"frequency_cm-1": 782, "symmetry": "A2", "relative_intensity": null, "raman_active": true, "kinetic_energy": "H 87%", "motion": "turns OH groups"}, {"frequency_cm-1": 782, "symmetry": "B1 (∥ a)", "relative_intensity": 0, "raman_active": true, "kinetic_energy": "H 91%", "motion": "turns OH groups"}, {"frequency_cm-1": 799, "symmetry": "B2 (∥ b)", "relative_intensity": 0, "raman_active": true, "kinetic_energy": "H 89%", "motion": "turns OH groups"}, {"frequency_cm-1": 805, "symmetry": "A1 (∥ c)", "relative_intensity": 2, "raman_active": true, "kinetic_energy": "H 88%", "motion": "turns OH groups"}, {"frequency_cm-1": 806, "symmetry": "B1 (∥ a)", "relative_intensity": 0, "raman_active": true, "kinetic_energy": "H 79%", "motion": "turns OH groups"}, {"frequency_cm-1": 814, "symmetry": "A2", "relative_intensity": null, "raman_active": true, "kinetic_energy": "H 79%", "motion": "turns OH groups"}, {"frequency_cm-1": 859, "symmetry": "B1 (∥ a)", "relative_intensity": 4, "raman_active": true, "kinetic_energy": "H 45%, O 44%"}, {"frequency_cm-1": 874, "symmetry": "B2 (∥ b)", "relative_intensity": 1, "raman_active": true, "kinetic_energy": "H 94%", "motion": "turns H₂O groups"}, {"frequency_cm-1": 883, "symmetry": "A2", "relative_intensity": null, "raman_active": true, "kinetic_energy": "O 63%, H 24%", "motion": "stretches Si–O"}, {"frequency_cm-1": 886, "symmetry": "B1 (∥ a)", "relative_intensity": 5, "raman_active": true, "kinetic_energy": "H 52%, O 36%"}, {"frequency_cm-1": 896, "symmetry": "A1 (∥ c)", "relative_intensity": 10, "raman_active": true, "kinetic_energy": "H 58%, O 34%", "motion": "turns H₂O groups"}, {"frequency_cm-1": 898, "symmetry": "B2 (∥ b)", "relative_intensity": 0, "raman_active": true, "kinetic_energy": "O 77%, Si 22%", "motion": "stretches Si–O"}, {"frequency_cm-1": 898, "symmetry": "A1 (∥ c)", "relative_intensity": 13, "raman_active": true, "kinetic_energy": "O 51%, H 34%", "motion": "stretches Si–O"}, {"frequency_cm-1": 910, "symmetry": "A2", "relative_intensity": null, "raman_active": true, "kinetic_energy": "H 74%, O 22%", "motion": "turns H₂O groups"}, {"frequency_cm-1": 951, "symmetry": "B2 (∥ b)", "relative_intensity": 2, "raman_active": true, "kinetic_energy": "O 55%, Si 28%, H 17%", "motion": "stretches Si–O"}, {"frequency_cm-1": 952, "symmetry": "A1 (∥ c)", "relative_intensity": 0, "raman_active": true, "kinetic_energy": "O 52%, Si 27%, H 21%", "motion": "stretches Si–O"}, {"frequency_cm-1": 960, "symmetry": "B1 (∥ a)", "relative_intensity": 3, "raman_active": true, "kinetic_energy": "O 48%, Si 39%", "motion": "stretches Si–O"}, {"frequency_cm-1": 962, "symmetry": "A2", "relative_intensity": null, "raman_active": true, "kinetic_energy": "O 52%, Si 29%, H 19%", "motion": "stretches Si–O"}, {"frequency_cm-1": 979, "symmetry": "B1 (∥ a)", "relative_intensity": 12, "raman_active": true, "kinetic_energy": "O 82%", "motion": "stretches Si–O"}, {"frequency_cm-1": 981, "symmetry": "A1 (∥ c)", "relative_intensity": 1, "raman_active": true, "kinetic_energy": "H 58%, O 23%, Si 19%", "motion": "turns H₂O groups"}, {"frequency_cm-1": 983, "symmetry": "B2 (∥ b)", "relative_intensity": 21, "raman_active": true, "kinetic_energy": "O 39%, Si 36%, H 25%", "motion": "stretches Si–O"}, {"frequency_cm-1": 987, "symmetry": "A2", "relative_intensity": null, "raman_active": true, "kinetic_energy": "H 83%", "motion": "turns H₂O groups"}, {"frequency_cm-1": 989, "symmetry": "A1 (∥ c)", "relative_intensity": 4, "raman_active": true, "kinetic_energy": "H 49%, O 28%, Si 23%", "motion": "stretches Si–O"}, {"frequency_cm-1": 1010, "symmetry": "A2", "relative_intensity": null, "raman_active": true, "kinetic_energy": "O 50%, H 34%, Si 16%", "motion": "stretches Si–O"}, {"frequency_cm-1": 1012, "symmetry": "B2 (∥ b)", "relative_intensity": 3, "raman_active": true, "kinetic_energy": "H 87%", "motion": "turns H₂O groups"}, {"frequency_cm-1": 1012, "symmetry": "B1 (∥ a)", "relative_intensity": 0, "raman_active": true, "kinetic_energy": "H 91%", "motion": "turns H₂O groups"}, {"frequency_cm-1": 1045, "symmetry": "A1 (∥ c)", "relative_intensity": 0, "raman_active": true, "kinetic_energy": "H 78%, O 16%", "motion": "turns H₂O groups"}, {"frequency_cm-1": 1048, "symmetry": "A2", "relative_intensity": null, "raman_active": true, "kinetic_energy": "H 62%, O 24%", "motion": "turns H₂O groups"}, {"frequency_cm-1": 1052, "symmetry": "B1 (∥ a)", "relative_intensity": 5, "raman_active": true, "kinetic_energy": "H 88%", "motion": "turns H₂O groups"}, {"frequency_cm-1": 1072, "symmetry": "B2 (∥ b)", "relative_intensity": 0, "raman_active": true, "kinetic_energy": "H 73%, O 20%", "motion": "turns H₂O groups"}, {"frequency_cm-1": 1651, "symmetry": "A1 (∥ c)", "relative_intensity": 0, "raman_active": true, "kinetic_energy": "H 95%", "motion": "bends H₂O groups"}, {"frequency_cm-1": 1651, "symmetry": "A2", "relative_intensity": null, "raman_active": true, "kinetic_energy": "H 95%", "motion": "bends H₂O groups"}, {"frequency_cm-1": 1667, "symmetry": "B1 (∥ a)", "relative_intensity": 0, "raman_active": true, "kinetic_energy": "H 95%", "motion": "bends H₂O groups"}, {"frequency_cm-1": 1667, "symmetry": "B2 (∥ b)", "relative_intensity": 2, "raman_active": true, "kinetic_energy": "H 95%", "motion": "bends H₂O groups"}, {"frequency_cm-1": 2741, "symmetry": "A2", "relative_intensity": null, "raman_active": true, "kinetic_energy": "H 91%", "motion": "stretches O–H antisymmetrically"}, {"frequency_cm-1": 2741, "symmetry": "A1 (∥ c)", "relative_intensity": 20, "raman_active": true, "kinetic_energy": "H 91%", "motion": "stretches O–H antisymmetrically"}, {"frequency_cm-1": 2818, "symmetry": "B1 (∥ a)", "relative_intensity": 0, "raman_active": true, "kinetic_energy": "H 94%", "motion": "stretches O–H"}, {"frequency_cm-1": 2826, "symmetry": "B2 (∥ b)", "relative_intensity": 100, "raman_active": true, "kinetic_energy": "H 94%", "motion": "stretches O–H"}, {"frequency_cm-1": 2997, "symmetry": "A2", "relative_intensity": null, "raman_active": true, "kinetic_energy": "H 95%", "motion": "stretches O–H"}, {"frequency_cm-1": 3000, "symmetry": "B1 (∥ a)", "relative_intensity": 34, "raman_active": true, "kinetic_energy": "H 93%", "motion": "stretches O–H"}, {"frequency_cm-1": 3002, "symmetry": "A1 (∥ c)", "relative_intensity": 28, "raman_active": true, "kinetic_energy": "H 95%", "motion": "stretches O–H"}, {"frequency_cm-1": 3027, "symmetry": "B2 (∥ b)", "relative_intensity": 8, "raman_active": true, "kinetic_energy": "H 93%", "motion": "stretches O–H"}, {"frequency_cm-1": 3668, "symmetry": "A2", "relative_intensity": null, "raman_active": true, "kinetic_energy": "H 94%", "motion": "stretches O–H"}, {"frequency_cm-1": 3669, "symmetry": "B1 (∥ a)", "relative_intensity": 0, "raman_active": true, "kinetic_energy": "H 94%", "motion": "stretches O–H"}, {"frequency_cm-1": 3675, "symmetry": "A1 (∥ c)", "relative_intensity": 0, "raman_active": true, "kinetic_energy": "H 94%", "motion": "stretches O–H"}, {"frequency_cm-1": 3676, "symmetry": "B2 (∥ b)", "relative_intensity": 30, "raman_active": true, "kinetic_energy": "H 94%", "motion": "stretches O–H"}, {"frequency_cm-1": 3712, "symmetry": "B1 (∥ a)", "relative_intensity": 5, "raman_active": true, "kinetic_energy": "H 94%", "motion": "stretches O–H"}, {"frequency_cm-1": 3716, "symmetry": "A2", "relative_intensity": null, "raman_active": true, "kinetic_energy": "H 94%", "motion": "stretches O–H"}, {"frequency_cm-1": 3718, "symmetry": "B2 (∥ b)", "relative_intensity": 0, "raman_active": true, "kinetic_energy": "H 94%", "motion": "stretches O–H"}, {"frequency_cm-1": 3718, "symmetry": "A1 (∥ c)", "relative_intensity": 3, "raman_active": true, "kinetic_energy": "H 94%", "motion": "stretches O–H"}]}, "ground_state": {"method": "r²SCAN+U+rVV10", "program": "dft", "energy_above_hull_meV_per_atom": 0, "magnetic_order": "antiferromagnetic"}, "notes_on_the_results": {"notes": ["The Born charges, as means over directions and each element's atoms, are 2.26 for Mn, 0.61 for H, 3.18 for Si and −1.69 for O. A line's dipole needn't follow from the mean Born charges, since their principal values run from 0.26 to 1.96 for H and from −2.90 to −1.09 for O.", "A proton lies in a short hydrogen bond, which harmonic vibrations describe poorly."]}, "run_times": {"this_property": ["r²SCAN+U+rVV10 finite-difference Γ-point phonons with their ground state (52 atoms, 36 k-points, spin-polarised): 41 min on 16 vCPUs (AMD EPYC).", "r²SCAN+U+rVV10 single point with Berry-phase polarisation, 79 runs (52 atoms, 72 k-points, spin-polarised): 36 s to 4.3 min each on 16 vCPUs, summing to 71 min.", "HSE06 single point (52 atoms, 12 k-points, spin-polarised): 67 s on 16 vCPUs (AMD EPYC).", "HSE06 DFPT permittivity and Born charges with their ground state (52 atoms, 12 k-points, further k-points of its own for the field's response, spin-polarised): 8.3 min on 32 vCPUs (AMD EPYC).", "Together these used 35 vCPU-hours."]}}